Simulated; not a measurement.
{"material": "amorphous SiO₂/largely crystalline HfO₂ with an oxide layer of Th", "family": "dipole layers between amorphous silica and largely crystalline hafnia", "design": {"dopant": "Th", "codopant": null, "share": 50}, "added_cations_1e14_per_cm2": {"Th": 7.26}, "method": "Learned potentials made this structure. NEP89 quenched the two films, and PET-MAD relaxed them, and then, with every mass set to 25 u, melted the middle of the stack at 5000 K, held it at 3200 K for 4.5 ps, cooled it to 1400 K in 9 ps and then to 100 K, and relaxed it. r²SCAN at 500 eV (PAW, Γ point, dipole correction) then relaxed it for up to 12 steps, towards 0.12 eV/Å. Atoms tagged 0 stayed where the potentials put them, and those tagged 2 moved as one body. The undoped stacks' and crystalline oxides' values were calculated beforehand in the DFT code, with the same PAW files. A threshold shift is the vacuum step of a blank, which is the same stack with a layer of HfO₂, less this stack's.", "check_against_measurements": "This method missed its check: for six elements, differences between mean shifts were 0.32 V off, where 0.25 was allowed and predicting no change gives 0.44. That supports a large change's direction, and not its size. The other quantities are unchecked. No measured shift was compared for Th.", "limits": "There is no silicon channel, gate metal or fixed charge, and the layer was put at the interface by hand. The potentials have no explicit long-range electrostatics. PET-MAD's energies favour large dipoles more than r²SCAN's do, so it probably exaggerates differences between layers. The slab's free faces can set its gap. The melt's height is fixed by an assumed volume for each oxide, which the added thickness mostly repeats.", "note": "This is one small glass. Its step scatters from glass to glass by 0.6 to 1.2 V, depending on the layer, so only the mean of many is a prediction. A state's shares are as the DFT code divides it among the atoms, and another division would give other shares.", "zero_of_the_shifts": "The blank only adds HfO₂ to HfO₂, which should shift nothing, yet its vacuum step lies 0.26 ± 0.05 V from that of the stack with no layer, for an unknown cause. So the zero of these shifts is unsure by about that much, and those from the blank were mostly more negative than the measured ones.", "threshold_shift_of_all_cells_V": {"mean": -0.469, "standard_error": 0.066, "cells": 127, "mean_from_the_stack_with_no_layer": -0.197}, "r2SCAN": {"vacuum_step_hafnia_less_silica_eV": -1.124, "slab_gap_eV": 4.394, "highest_filled_state_shares": {"O": 0.95, "Si": 0.0, "Hf": 0.05, "Th": 0.01}, "lowest_empty_state_shares": {"O": 0.48, "Si": 0.01, "Hf": 0.22, "Th": 0.29}, "threshold_shift_V": -0.369, "largest_force_left_eV_per_angstrom": 0.109, "dopants": {"Th": {"effective_coordination_number": 5.65, "oxygen_bond_angstrom": 2.313, "share_of_its_oxygens_on_Si": 0.29, "share_of_its_oxygens_on_Hf": 0.69}}, "Si_O_Si_bridges": 41, "oxygens_on_one_Si": 14, "O_O_bonds": 0}, "HSE06_on_that_structure": {"vacuum_step_hafnia_less_silica_eV": -1.219, "slab_gap_eV": 5.485}, "structure_from_the_learned_potentials": {"cell_angstrom": [10.5, 10.5, 30.0], "elements": "O Si Si O O Si Si O O Si O O Si O O O O O Si O O O O O O O O O Si O O Si O O O Si Si O O O Si O O O Si O O Si O O Si Si Si O Si O O O O Si O O Si Si Si O Si Si O O O O Hf Hf O Hf Hf O O O Hf Hf O O O O O O O O O O Hf O O O Hf Hf Hf O O O O O O Hf O Hf O O O O O O O O O Hf Hf Hf O O O Hf O O O Hf O O Hf Hf Hf O O Hf O O Hf O O Hf O Hf O Th Th Th O O O O O O O Th O Th O O Th O Th Th O O O O", "tags": "100010111110100100110000101010101110111100001000010111000110101000100110121112112212122212122221121221112221121211222221211111121211212222111122111111111111111111111111", "positions_angstrom": [[2.152, 0.637, 10.185], [2.773, 7.508, 6.245], [5.548, 6.995, 7.049], [3.584, 1.217, 7.99], [4.038, 2.247, 10.544], [3.217, 6.475, 8.755], [8.977, 5.612, 10.35], [7.408, 1.561, 15.065], [0.391, 2.542, 10.926], [4.692, 8.471, 12.709], [7.732, 2.601, 9.418], [2.497, 7.604, 7.844], [0.775, 0.971, 10.96], [8.548, 8.969, 6.087], [0.393, 4.509, 6.824], [2.935, 1.323, 14.099], [6.854, 7.806, 7.561], [10.115, 5.268, 9.186], [3.6, 0.996, 9.586], [5.918, 8.934, 11.66], [9.142, 8.653, 8.657], [6.147, 5.694, 6.287], [2.276, 0.732, 5.858], [8.913, 0.657, 7.624], [8.961, 7.082, 10.966], [10.33, 0.14, 5.48], [4.809, 9.352, 14.089], [8.212, 4.478, 7.531], [8.139, 8.516, 17.357], [4.796, 1.503, 5.708], [10.178, 0.123, 10.092], [2.027, 4.667, 6.777], [2.926, 6.693, 10.318], [0.836, 0.563, 12.562], [4.685, 10.318, 9.834], [0.05, 9.358, 9.078], [6.667, 3.868, 9.534], [7.655, 6.326, 13.836], [6.04, 1.042, 11.746], [3.237, 8.701, 11.921], [6.69, 4.342, 6.988], [7.545, 0.778, 5.364], [4.416, 7.71, 6.093], [2.776, 3.269, 6.368], [6.043, 10.256, 10.73], [5.593, 3.934, 8.13], [2.401, 5.958, 5.809], [9.656, 5.201, 7.639], [9.346, 6.672, 7.028], [5.974, 3.736, 11.012], [8.824, 0.057, 6.092], [5.208, 2.43, 11.653], [1.487, 0.7, 14.092], [1.051, 8.508, 10.07], [1.202, 10.078, 6.185], [2.55, 5.073, 8.265], [4.798, 6.534, 8.409], [9.034, 2.394, 12.754], [7.476, 5.258, 9.783], [6.364, 1.635, 6.121], [9.292, 4.631, 11.59], [6.475, 1.238, 7.703], [10.163, 3.384, 12.13], [3.366, 1.736, 6.474], [7.773, 1.135, 8.686], [0.888, 9.844, 7.775], [2.076, 7.824, 11.145], [8.456, 7.984, 7.353], [6.737, 3.186, 5.876], [1.158, 7.142, 12.297], [7.351, 10.485, 9.786], [1.851, 8.677, 5.592], [8.225, 3.37, 20.516], [4.552, 2.178, 24.21], [7.807, 1.513, 19.904], [9.719, 0.672, 19.332], [0.96, 8.289, 16.024], [2.801, 1.029, 24.635], [0.718, 3.81, 18.406], [1.262, 9.76, 14.789], [2.799, 10.095, 23.107], [6.304, 10.094, 23.106], [6.268, 1.244, 17.374], [4.552, 3.431, 22.629], [6.323, 9.793, 20.975], [6.304, 8.721, 24.576], [9.802, 8.72, 24.587], [8.063, 8.683, 22.624], [9.437, 1.738, 17.505], [2.8, 6.282, 24.636], [4.863, 6.195, 17.034], [4.552, 0.706, 22.82], [9.799, 4.84, 23.112], [8.051, 5.958, 22.816], [6.303, 1.029, 24.634], [0.036, 7.394, 19.943], [3.844, 4.337, 16.66], [4.551, 7.428, 24.207], [4.273, 3.364, 20.5], [1.044, 8.682, 22.624], [8.054, 3.433, 22.627], [2.964, 9.783, 20.748], [1.016, 10.43, 18.889], [9.639, 9.903, 20.928], [1.051, 0.709, 22.818], [2.798, 4.842, 23.114], [4.55, 5.956, 22.821], [1.016, 3.755, 20.352], [6.306, 4.287, 20.848], [6.303, 3.47, 24.582], [2.088, 8.381, 17.717], [8.054, 0.709, 22.815], [8.171, 9.639, 18.648], [0.366, 1.62, 14.962], [1.051, 3.431, 22.631], [2.798, 8.721, 24.575], [6.302, 6.28, 24.634], [8.054, 2.176, 24.209], [6.302, 4.842, 23.111], [9.024, 1.048, 14.131], [4.553, 8.681, 22.624], [4.025, 4.89, 14.708], [2.511, 2.348, 20.015], [6.389, 0.322, 19.179], [9.556, 8.707, 16.63], [4.864, 9.412, 18.728], [10.101, 2.265, 20.457], [8.053, 7.428, 24.207], [3.786, 10.381, 16.473], [9.797, 3.468, 24.585], [0.265, 3.193, 16.581], [4.665, 8.46, 20.572], [1.048, 7.429, 24.208], [2.762, 4.652, 21.026], [9.798, 6.277, 24.636], [9.802, 10.09, 23.109], [9.802, 1.025, 24.636], [1.049, 5.957, 22.82], [1.666, 8.432, 19.711], [2.68, 7.374, 15.304], [9.698, 4.743, 20.945], [7.617, 2.717, 16.858], [2.802, 3.471, 24.586], [1.051, 2.175, 24.213], [8.05, 7.131, 18.241], [6.269, 5.659, 18.707], [1.959, 5.654, 13.99], [3.141, 0.714, 18.556], [4.943, 1.57, 19.817], [6.229, 7.136, 20.363], [0.134, 6.869, 14.809], [6.789, 8.671, 16.516], [3.537, 2.378, 16.833], [4.842, 6.874, 13.052], [0.746, 3.967, 13.16], [4.895, 1.315, 15.169], [4.43, 4.269, 18.715], [8.547, 7.949, 20.494], [9.084, 3.834, 15.937], [7.732, 3.919, 18.576], [4.507, 8.331, 16.312], [3.235, 7.26, 19.96], [6.005, 5.031, 13.734], [9.273, 7.624, 13.082], [5.042, 2.89, 13.181], [1.833, 4.448, 16.027], [5.925, 3.73, 16.045], [8.832, 9.734, 13.487]]}, "structure_after_r2SCAN": {"cell_angstrom": [10.5, 10.5, 30.0], "elements": "O Si Si O O Si Si O O Si O O Si O O O O O Si O O O O O O O O O Si O O Si O O O Si Si O O O Si O O O Si O O Si O O Si Si Si O Si O O O O Si O O Si Si Si O Si Si O O O O Hf Hf O Hf Hf O O O Hf Hf O O O O O O O O O O Hf O O O Hf Hf Hf O O O O O O Hf O Hf O O O O O O O O O Hf Hf Hf O O O Hf O O O Hf O O Hf Hf Hf O O Hf O O Hf O O Hf O Hf O Th Th Th O O O O O O O Th O Th O O Th O Th Th O O O O", "tags": "100010111110100100110000101010101110111100001000010111000110101000100110121112112212122212122221121221112221121211222221211111121211212222111122111111111111111111111111", "positions_angstrom": [[2.102, 0.618, 10.134], [2.773, 7.508, 6.245], [5.548, 6.995, 7.049], [3.584, 1.217, 7.99], [4.005, 2.206, 10.508], [3.217, 6.475, 8.755], [8.982, 5.612, 10.356], [7.139, 1.472, 14.731], [0.382, 2.558, 10.846], [4.64, 8.372, 12.602], [7.763, 2.596, 9.4], [2.497, 7.604, 7.844], [0.702, 0.976, 10.841], [8.548, 8.969, 6.087], [0.393, 4.509, 6.824], [2.748, 1.002, 13.764], [6.854, 7.806, 7.561], [10.115, 5.268, 9.186], [3.565, 0.952, 9.568], [5.853, 8.815, 11.545], [9.142, 8.653, 8.657], [6.147, 5.694, 6.287], [2.276, 0.732, 5.858], [8.913, 0.657, 7.624], [8.912, 7.09, 10.93], [10.33, 0.14, 5.48], [4.754, 9.312, 13.933], [8.212, 4.478, 7.531], [7.926, 8.277, 16.93], [4.796, 1.503, 5.708], [10.107, 0.166, 9.964], [2.027, 4.667, 6.777], [2.892, 6.664, 10.31], [0.59, 0.413, 12.37], [4.634, 10.257, 9.785], [0.05, 9.358, 9.078], [6.675, 3.841, 9.529], [7.565, 6.253, 13.755], [5.954, 0.94, 11.724], [3.172, 8.661, 11.878], [6.69, 4.342, 6.988], [7.545, 0.778, 5.364], [4.416, 7.71, 6.093], [2.776, 3.269, 6.368], [5.997, 10.178, 10.672], [5.593, 3.934, 8.13], [2.401, 5.958, 5.809], [9.656, 5.201, 7.639], [9.346, 6.672, 7.028], [5.976, 3.649, 10.984], [8.824, 0.057, 6.092], [5.18, 2.362, 11.605], [1.3, 0.392, 13.856], [1.036, 8.526, 10.06], [1.202, 10.078, 6.185], [2.55, 5.073, 8.265], [4.798, 6.534, 8.409], [8.858, 2.3, 12.485], [7.484, 5.219, 9.81], [6.364, 1.635, 6.121], [9.387, 4.681, 11.612], [6.475, 1.238, 7.703], [10.068, 3.29, 12.072], [3.366, 1.736, 6.474], [7.773, 1.135, 8.686], [0.888, 9.844, 7.775], [2.015, 7.789, 11.119], [8.456, 7.984, 7.353], [6.737, 3.186, 5.876], [1.062, 7.071, 12.201], [7.311, 10.469, 9.759], [1.851, 8.677, 5.592], [8.071, 3.071, 20.159], [4.381, 1.894, 23.816], [7.586, 1.235, 19.498], [9.488, 0.405, 18.941], [0.776, 8.035, 15.836], [2.63, 0.746, 24.24], [0.662, 3.279, 18.043], [0.997, 9.417, 14.44], [2.628, 9.812, 22.713], [6.133, 9.81, 22.711], [6.047, 1.004, 17.003], [4.38, 3.147, 22.234], [6.152, 9.474, 20.569], [6.133, 8.437, 24.181], [9.631, 8.436, 24.192], [7.892, 8.399, 22.23], [9.232, 1.432, 17.109], [2.628, 5.998, 24.242], [4.627, 6.02, 16.725], [4.381, 0.422, 22.425], [9.628, 4.556, 22.717], [7.88, 5.675, 22.422], [6.132, 0.745, 24.239], [-0.278, 7.078, 19.609], [3.504, 4.168, 16.456], [4.38, 7.145, 23.813], [4.116, 3.102, 20.156], [0.872, 8.399, 22.23], [7.883, 3.149, 22.232], [2.764, 9.576, 20.422], [0.784, 10.176, 18.541], [9.493, 9.588, 20.525], [0.88, 0.426, 22.424], [2.627, 4.558, 22.72], [4.379, 5.672, 22.426], [0.854, 3.423, 20.007], [6.149, 4.007, 20.453], [6.132, 3.187, 24.187], [1.786, 8.065, 17.556], [7.883, 0.426, 22.421], [7.965, 9.377, 18.231], [0.241, 1.309, 14.779], [0.879, 3.148, 22.237], [2.626, 8.438, 24.181], [6.13, 5.997, 24.24], [7.883, 1.892, 23.815], [6.13, 4.559, 22.716], [8.819, 0.977, 13.899], [4.382, 8.397, 22.23], [3.806, 4.637, 14.521], [2.359, 2.025, 19.823], [6.158, 0.051, 18.794], [9.293, 8.502, 16.115], [4.608, 9.155, 18.363], [9.896, 1.95, 20.105], [7.882, 7.145, 23.812], [3.407, 10.15, 16.181], [9.626, 3.185, 24.191], [0.126, 2.935, 16.157], [4.408, 8.147, 20.182], [0.877, 7.146, 23.814], [2.58, 4.379, 20.643], [9.627, 5.993, 24.242], [9.631, 9.807, 22.715], [9.63, 0.742, 24.242], [0.878, 5.673, 22.426], [1.308, 8.216, 19.559], [2.497, 7.188, 15.082], [9.551, 4.428, 20.573], [7.472, 2.449, 16.572], [2.63, 3.187, 24.192], [0.88, 1.892, 23.819], [7.872, 6.874, 17.78], [6.15, 5.3, 18.207], [1.811, 5.482, 13.762], [2.867, 0.492, 18.256], [4.758, 1.32, 19.425], [5.969, 6.846, 19.857], [0.01, 6.573, 14.656], [6.56, 8.465, 16.132], [3.394, 2.208, 16.468], [4.753, 6.815, 13.065], [0.597, 3.649, 13.248], [4.692, 1.045, 14.861], [4.218, 4.06, 18.409], [8.227, 7.706, 20.084], [8.909, 3.491, 15.522], [7.726, 3.674, 18.244], [4.292, 8.136, 16.074], [2.857, 7.032, 19.827], [5.921, 4.933, 13.841], [9.15, 7.608, 13.074], [4.955, 2.796, 13.121], [1.58, 4.374, 15.839], [5.963, 3.83, 16.007], [8.542, 9.718, 13.234]]}, "run_times": ["melt and quench of 2 cells with the learned potential PET-MAD, 64 runs (168 atoms): 2,776 to 5,001 s each on 4 vCPUs (AMD EPYC, Intel Xeon).", "r²SCAN relaxation, 127 runs (168 atoms): 162 to 802 s each on 16 vCPUs (AMD EPYC, Intel Xeon).", "HSE06 single point, 4 runs (168 atoms): 509 to 933 s each on 16 vCPUs (AMD EPYC, Intel Xeon)."]}